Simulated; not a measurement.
{"property": "adsorption energy", "adsorbate": "MoCl5", "adsorbate_name": "molybdenum pentachloride", "adsorbate_formula": "Cl5Mo", "surface": "a free monolayer of h-BN", "series": ["Adsorption of compounds of Mo on a free monolayer of h-BN, changing the ligands", "Adsorption of the compounds MCl5 on a free monolayer of h-BN, changing the central atom M", "Adsorption of MoCl5 on layered materials, changing the material"], "definition": "The energy of the slab with one adsorbate, less those of the relaxed clean slab and the free adsorbate, so that a negative one means binding. It has no zero-point, thermal or spin–orbit term.", "method": "Plane-wave PAW DFT, with a dipole correction and Gaussian smearing of 0.01 eV, extrapolated to none. r²SCAN+rVV10 relaxed the slabs at a cutoff of 570 eV with the Γ point. rev-vdW-DF2, RPBE-D3, HSE06-D3 and ωB97M-V are self-consistent single points on those structures, at 510 eV (570 for ωB97M-V). D3 is the dftd3 library's, with zero damping for RPBE and Becke–Johnson damping for HSE06. The free adsorbate is in a box, at Γ. The DFT code's cutoffs are the middle of a smooth edge, and its single points have its search for lower electronic states. Its runs with the adsorbate are spin-polarised, with the total moment held.", "slab": "The sheet has the bulk crystal's lattice, and one atom is held so that it can't drift. Its cell has 25 B and 25 N, and one adsorbate on one side, which is 0.74 per nm².", "search": "The learned potential PET-MAD with D3 and another learned potential proposed poses from 208 starts and 48 further moves. DFT took a few steps in 11 trials, and went on to relax 5. The search was for the whole molecule, and didn't look for its reactions, whose products may lie much lower. Starts were put in contact, so a barrier may lie between the gas and a structure here.", "known_errors": "Against 9 measured energies of hydrocarbons, N₂ and CO on graphite or graphene, r²SCAN+rVV10 passed our check. It missed them by 0.01 eV on average (3% of their mean), and changes between like cases by 0.02 eV (7%). The other methods' errors in the energies were 6% in rev-vdW-DF2 and 6% in RPBE-D3. None of those adsorbates had Cl or Mo, so this case counts as unchecked. In 76 adsorptions of molecules on silicon and, less often, its oxide and nitride, mostly weak ones, the mean differences from our values corrected to CCSD(T) were 8% (0.05 eV) for r²SCAN+rVV10, 10% for rev-vdW-DF2, 12% for ωB97M-V, 15% for RPBE-D3 and 17% for HSE06-D3. In 70 random cases, two searches that were at least as thorough as this one differed by over 0.05 eV in five (by up to 1.2 eV, or about 50%), and in a sixth only one of them found a minimum with the molecule whole. So a lower structure is missed in a few per cent or more. In 25 cases, 1.3 to 2 times the area moved the energy by 0.02 eV on average (1%), and 0.19 at most. In 27 cases on nine crystalline faces, a slab half as thick again moved it by 0.01 eV on average (1%) and 0.08 at most, but on rutile TiO₂(110) the thickness moved it by up to 0.3 eV (12%).", "adsorption_energy_eV": {"r²SCAN+rVV10": -0.5, "rev-vdW-DF2": -0.46, "RPBE-D3": -0.47, "HSE06-D3": -0.62, "ωB97M-V": -0.62}, "agreement": "The 5 functionals agree on the sign. They span 0.16 eV, or 32% of r²SCAN+rVV10's value.", "log10_of_the_desorption_rate_per_s": {"about": "Only an estimate, which takes the binding energy for the barrier. Its prefactor of 1e16 per second is assumed, and could be off by two or three powers of ten. Each 0.1 eV of error in the energy is about another, and r²SCAN+rVV10 mostly binds too strongly, so the true rate is probably higher, and may lie outside the range. A reaction may come first.", "150 °C": {"r²SCAN+rVV10": 10, "range_over_the_functionals": [9, 11]}, "300 °C": {"r²SCAN+rVV10": 12, "range_over_the_functionals": [11, 12]}}, "in_r²SCAN+rVV10": {"geometry": {"about": "A bond here is a distance within 0.4 Å of the sum of two covalent radii, or 0.3 Å with H.", "binding": "No atom of it is within bonding distance of the surface, and it has no ordinary hydrogen bond.", "pair_that_comes_nearest_to_a_bond_ang": {"adsorbate Cl to surface B": 3.4}, "height_of_its_lowest_Cl_over_the_outermost_B_and_N_ang": 3.24, "its_most_changed_bonds_free_and_adsorbed_ang": {"Mo–Cl": [[2.222, 2.283], [2.235, 2.283], [2.235, 2.188], [2.307, 2.28]]}, "largest_move_in_the_slab_but_for_H_ang": {"N": 0.09}, "shortest_distance_to_its_periodic_images_ang": 8.14}, "parts_of_the_energy_eV": {"straining_the_slab": 0.01, "straining_the_adsorbate": 0.06, "joining_the_two_in_those_shapes": -0.57}, "rVV10's_term_within_the_whole_eV": -0.36, "bader_charges_e": {"net_on_the_adsorbate's_atoms": -0.03}, "dipole_of_the_free_adsorbate_debye": 0.6, "shift_of_the_vacuum_level_on_adsorption_eV": -0.32, "moments_muB": {"free_adsorbate": 1.0, "clean_slab": 0.0, "slab_with_the_adsorbate": 1.0, "of_which_on_the_adsorbate_by_hirshfeld": 1.0}, "vibrations": {"about": "Harmonic and unscaled. The slab is fixed. Modes against the surface are rough, and those under 100 cm⁻¹ aren't listed.", "free_per_cm": [442, 415, 394, 383, 321, 184, 177, 175, 147, 123], "adsorbed_per_cm": [464, 401, 397, 384, 319, 207, 177, 176, 153, 127, 125], "change_of_zero_point_energy_on_adsorption_eV": 0.02}, "structure": {"about": "In Å, from the slab's nearest atom, with z along the outward normal.", "cell_ang": [[12.503, 0.0, 0.0], [-6.251, 10.828, 0.0], [0.0, 0.0, 21.0]], "adsorbate": ["Mo -0.92 2.43 3.94", "Cl -0.88 2.45 6.12", "Cl -1.90 4.38 3.29", "Cl 0.05 0.47 3.29", "Cl -2.90 1.44 3.36", "Cl 1.04 3.40 3.29"], "nearest_atoms_of_the_slab": ["N 0.00 0.00 0.00", "N -2.50 4.33 0.00", "B -1.25 5.05 0.02", "B 0.00 2.89 0.03", "B -3.75 0.72 0.04", "B 1.25 0.72 0.02", "N 1.25 2.17 0.01", "N -3.75 2.17 0.03", "B -1.25 0.72 0.03", "N 0.00 4.33 0.02", "B 2.50 2.89 0.04", "B -2.50 2.89 0.03", "N -2.50 0.00 0.04", "B 1.25 5.05 0.04", "N 2.50 4.33 0.04", "N -1.25 2.17 0.06", "B 0.00 -1.44 0.03", "B -3.75 5.05 0.03"]}}, "orbital_levels_from_the_vacuum_eV": {"about": "A thin slab's edges differ from a thick crystal's, and may be those of either face. An empty level within 1.2 eV of the vacuum is left out.", "r²SCAN+rVV10": {"clean_slab_over_the_whole_zone": {"highest_filled": -6.03}, "free_adsorbate": {"highest_filled": -6.44, "lowest_empty": -5.95}, "clean_slab_on_the_mesh": {"highest_filled": -6.44}, "with_the_adsorbate_on_the_mesh": {"highest_filled": -6.09, "lowest_empty": -5.32, "shares_of_those_on_the_adsorbate": [0.31, 0.99]}}, "HSE06": {"clean_slab_over_the_whole_zone": {"highest_filled": -6.57}, "free_adsorbate": {"highest_filled": -7.36, "lowest_empty": -5.7}, "clean_slab_on_the_mesh": {"highest_filled": -7.0}, "with_the_adsorbate_on_the_mesh": {"highest_filled": -6.66, "lowest_empty": -5.05, "shares_of_those_on_the_adsorbate": [0.01, 0.99]}}}, "runs_below": "They are those on the slab with its adsorbate, and any that ran out of memory. The references' had like inputs, and are left out with their warnings. The first steps were stopped after six on purpose, which the DFT code can call a failure.", "run_times": ["relaxations with a learned potential, and not DFT (56 atoms): 17 s on one shared H100.", "search for poses with the learned potential PET-MAD-S 1.6.0 and D3 (56 atoms): 454 s on 16 vCPUs (Intel Xeon).", "r²SCAN+rVV10 first steps from several poses in the DFT code, 3 runs (56 atoms): 484 to 574 s each on 8 vCPUs (AMD EPYC, Intel Xeon).", "r²SCAN+rVV10 relaxation, 5 runs (56 atoms): 37 to 244 s each on 8 vCPUs (AMD EPYC, Intel Xeon).", "r²SCAN+rVV10 forces at displaced structures, for vibrations, in the DFT code (56 atoms): 943 s on 8 vCPUs (AMD EPYC).", "r²SCAN+rVV10 single point, 2 runs (56 atoms): 85 to 160 s each on 8 vCPUs (AMD EPYC).", "rev-vdW-DF2 and RPBE single points (56 atoms): 73 s on 8 vCPUs (AMD EPYC).", "HSE06 single point (56 atoms): 456 s on 8 vCPUs (AMD EPYC).", "ωB97M-V single point (56 atoms): 1,643 s on 8 vCPUs (Intel Xeon)."]}